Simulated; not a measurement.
{"formula": "Cd(OH)Cl", "space_group": "P6_3mc", "property": "Seebeck coefficient against doping and temperature", "of": {"carriers": "electrons"}, "method": {"name": "Boltzmann equation at a constant relaxation time, on r²SCAN's bands with spin–orbit coupling and without rVV10", "program": "The DFT code and BoltzTraP2 26.3.1", "known_error": "In our only tests with gaps over 1 eV in r²SCAN, on three oxides and TiCoSb, whose gaps reach 2.2 eV, it fell short of all 14 measured coefficients, typically by a third. Our checks add no k-points between the lines that a note describes, so a value can occasionally be off by several times what they show, above all where many bands cross near an edge, as in a supercell."}, "notes": ["Each mass is that of one parabolic band with as many electrons and the same conductivity or Seebeck coefficient.", "The values without an axis are for grains of all orientations side by side.", "While one sign of carrier conducts, the coefficient depends on how the relaxation time changes with energy, and not on its length. The second set of values has scattering in proportion to the density of states, which in doped crystals missed measurements by more, nearly always falling short, and sometimes had the wrong sign.", "The highest power factor is sought among the dopings of 10¹⁷ to 10²¹ per cm³ that give the coefficient the carriers' own sign, and leave the Fermi level within 0.5 eV of the gap.", "Doping only moves the Fermi level in the static crystal's bands, which is crude at 10²¹ per cm³. Phonon drag and polarons are left out, and whether the crystal can be so doped or so heated isn't calculated.", "The remaining notes are on the crystal's structure and ground state.", "The gap in r²SCAN+rVV10 is typically 20 to 30% too narrow, by our tests."], "caution": "Some of these results are doubtful; see the notes after them.", "structure": {"cell": {"a": 3.674, "c": 10.079}, "sites": [["Cd", "2b", "1/3", "2/3", 0], ["O", "2a", 0, 0, 0.0773], ["H", "2a", 0, 0, 0.1735], ["Cl", "2b", "1/3", "2/3", 0.3311]], "relaxed_in": "r²SCAN+rVV10", "starting_structure": "a measured one from the Crystallography Open Database"}, "values": {"net_doping_per_cm3": [1e+18, 1e+19, 1e+20, 1e+21], "seebeck_coefficient_microvolt_per_K": {"300 K": [-350, -165, -46, null], "600 K": [-440, -246, -89, null], "900 K": [-493, -298, -125, null]}, "seebeck_coefficient_with_scattering_by_density_of_states_microvolt_per_K": {"300 K": [-305, -127, -27, null], "600 K": [-392, -202, -57, null], "900 K": [-444, -249, -85, null]}, "seebeck_coefficient_by_axis_microvolt_per_K": {"a": {"300 K": [-350, -165, -46, null], "600 K": [-439, -246, -89, null], "900 K": [-493, -297, -124, null]}, "c": {"300 K": [-350, -165, -46, null], "600 K": [-440, -247, -89, null], "900 K": [-494, -298, -126, null]}}, "conductivity_over_relaxation_time_1e18_per_ohm_m_s": {"300 K": [0.085, 0.84, 7.8, null], "600 K": [0.082, 0.82, 7.7, null], "900 K": [0.08, 0.8, 7.6, null]}, "conductivity_over_relaxation_time_by_axis_1e18_per_ohm_m_s": {"a": {"300 K": [0.084, 0.83, 7.7, null], "600 K": [0.081, 0.81, 7.6, null], "900 K": [0.079, 0.78, 7.5, null]}, "c": {"300 K": [0.087, 0.86, 8.1, null], "600 K": [0.085, 0.84, 8.0, null], "900 K": [0.082, 0.82, 7.9, null]}}, "fermi_level_above_the_conduction_band_bottom_eV": {"300 K": [-0.04, 0.04, 0.23, null], "600 K": [-0.13, 0.0, 0.22, null], "900 K": [-0.25, -0.06, 0.2, null]}, "conductivity_mass_in_electron_masses": {"300 K": [0.33, 0.34, 0.36, null], "600 K": [0.34, 0.34, 0.36, null], "900 K": [0.35, 0.35, 0.37, null]}, "seebeck_mass_in_electron_masses": {"300 K": [0.33, 0.33, 0.33, null], "600 K": [0.33, 0.33, 0.34, null], "900 K": [0.33, 0.33, 0.34, null]}, "highest_power_factor_over_relaxation_time_1e10_W_per_m_K2_s": {"300 K": 2.4, "600 K": 6.6, "900 K": 12}, "doping_at_that_power_factor_per_cm3": {"300 K": 2e+19, "600 K": 4e+19, "900 K": 9e+19}, "seebeck_coefficient_at_that_power_factor_microvolt_per_K": {"300 K": -129, "600 K": -136, "900 K": -134}, "gap_of_these_bands_eV": 3.15}, "ground_state": {"method": "r²SCAN+rVV10", "program": "dft", "energy_above_hull_meV_per_atom": 0, "magnetic_order": "none"}, "notes_on_the_results": {"notes": ["The bands have a gap of 3.15 eV, against a gap of 3.15 eV without spin–orbit coupling.", "Within 0.3 eV of their bottom, the conduction bands have minima at Γ (one valley).", "The sums count the calculated bands' states within 1.2 eV of the band edges, with BoltzTraP2's limit on the Fermi function's argument (fd._FD_XMAX) set to 60. For the second set, our script finds the mean squared velocity at each energy in bins of 0.005 meV, on up to eight randomly shifted k-meshes.", "BoltzTraP2 interpolated the bands from 297 k-points that symmetry leaves distinct, and misses further points near the edges by about 1 meV. The crystal's lattice planes lie up to 10.1 Å apart, so each k-point near a band edge was put on a line of 16 across the zone, at right angles to those planes. As a check, the sums were repeated with lines of half as many, and with a Fourier series that is smoother from one line to the next, each time with other random shifts. That changes the given tables of Seebeck coefficients and conductivities by 3% or less, with a coefficient's size taken as at least 86 μV/K and at most 500.", "A null Seebeck coefficient at one doping is where the Fermi level would lie over 0.5 eV beyond the gap, which wasn't calculated."]}, "run_times": {"this_property": ["r²SCAN single point, 2 runs (8 atoms): 6 s (108 k-points) and 10 s (400 k-points) on 4 vCPUs (AMD EPYC).", "r²SCAN single point with band energies, 2 runs (8 atoms, 108 k-points): 5 s (bands at 3 k-points) and 9 s (bands at 63 k-points) on 4 vCPUs (AMD EPYC).", "r²SCAN+SOC single point with band energies, 2 runs (8 atoms, 108 k-points): 10 s (bands at 42 k-points) and 13 s (bands at 116 k-points) on 16 vCPUs (AMD EPYC).", "r²SCAN+SOC single point with band energies (8 atoms, 108 k-points, bands at 6 k-points): 10 s on 4 vCPUs (Intel Xeon).", "r²SCAN+SOC single point with band energies (8 atoms, 108 k-points, bands at 167 k-points): 56 s on 4 vCPUs (Intel Xeon).", "BoltzTraP2, band interpolation and Boltzmann transport, 3 runs (8 atoms, 20 bands): from 34 s to 41 s (both of those: 297 irreducible k-points) on 4 vCPUs (AMD EPYC), summing to 1.9 min.", "BoltzTraP2, band interpolation and search for valleys (8 atoms, 20 bands, 136 irreducible k-points): 5 s on 4 vCPUs (Intel Xeon).", "Together these used 20 vCPU-minutes."]}}